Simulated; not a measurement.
{"series": "abstraction by a radical, as the reaction changes (crystal: Ge; face: (111); cover of the other sites: H; at a surface Ge atom)", "what_changes": "the reaction", "about": "These values are gathered from the members' own records, and the series may have further members that aren't given here. A pair of members is compared in the methods that have both. The methods disagree on it if two put it in opposite orders, each by more than any stated margin, and it's otherwise too close to tell if one is within that margin. Signs are counted likewise. A percentage is null where the mean size is within the margin. Agreement between methods doesn't show that they're right.", "quantities": [{"quantity": "the barrier from the lowest earlier minimum on the surface to the saddle, in eV", "methods_and_checks": [{"for": ["CH₃(g) + H* → CH₄(g)", "GeH₃(g) + H* → GeH₄(g)", "H(g) + H* → H₂(g)", "SiH₃(g) + H* → SiH₄(g)"], "about": "Plane-wave PAW DFT on slabs in the DFT code, with no zero-point terms. A learned potential proposed the structures, r²SCAN+rVV10 converged them, and any other method is a single point on those. This sort of step missed our check against measurements. Against 3 measured activation energies for an H atom to take hydrogen from silicon or diamond, with zero-point terms added and the lowest of our mechanisms for each, r²SCAN+rVV10 was off by 0.15 eV on average (131% of their mean size), and too low in each. Most of that error is diamond's, as silicon has almost no barrier. RPBE has no dispersion term, so can put a state that dispersion binds, as it does a large adsorbed molecule, far too high. The methods' agreement is therefore also counted without it. A value “on a cluster” is a hybrid's on the slab, corrected to the named method on a cluster that is cut from it, and so isn't independent of that hybrid's."}, {"for": ["Cl(g) + H* → HCl(g)"], "about": "Plane-wave PAW DFT on slabs in the DFT code, with no zero-point terms. A learned potential proposed the structures, r²SCAN+rVV10 converged them, and any other method is a single point on those. This sort of step missed our check against measurements. Against 3 measured activation energies for an H atom to take hydrogen from silicon or diamond, with zero-point terms added and the lowest of our mechanisms for each, r²SCAN+rVV10 was off by 0.15 eV on average (131% of their mean size), and too low in each. Most of that error is diamond's, as silicon has almost no barrier. RPBE has no dispersion term, so can put a state that dispersion binds, as it does a large adsorbed molecule, far too high. The methods' agreement is therefore also counted without it."}], "members": [{"member": "CH₃(g) + H* → CH₄(g)", "note": "A path with no barrier was found."}, {"member": "Cl(g) + H* → HCl(g)", "note": "Its own record lists a doubt. It counts from the gas bound at another site. One of its states has partly filled levels, and so no true spin state.", "r²SCAN+rVV10": 0.39, "HSE06-D3(BJ)": 0.45, "rev-vdW-DF2": 0.34, "RPBE": 0.31}, {"member": "GeH₃(g) + H* → GeH₄(g)", "r²SCAN+rVV10": 0.18, "CCSD(T) on a cluster": 0.29, "HSE06-D3(BJ)": 0.22, "rev-vdW-DF2": 0.15, "RPBE": 0.13, "ωB97M-V on a cluster": 0.33}, {"member": "H(g) + H* → H₂(g)", "note": "A path with no barrier was found."}, {"member": "SiH₃(g) + H* → SiH₄(g)", "note": "A path with no barrier was found."}], "agreement": {"margin": 0.03, "all methods but RPBE and CCSD(T) on a cluster and ωB97M-V on a cluster": {"on_each_member's_sign": {"agree": 2, "disagree": 0}, "on_each_pair's_order": {"agree": 1, "disagree": 0}}, "all methods": {"on_each_member's_sign": {"agree": 2, "disagree": 0}, "on_each_pair's_order": {"agree": 1, "disagree": 0}}, "HSE06-D3(BJ) against r²SCAN+rVV10": {"on_each_member's_sign": {"agree": 2, "disagree": 0}, "on_each_pair's_order": {"agree": 1, "disagree": 0}, "mean_difference": 0.05, "mean_absolute_difference_as_percent_of_the_mean_size": 17.5, "mean_absolute_difference_in_changes_between_members_as_percent_of_their_mean_size": 9.5}, "rev-vdW-DF2 against r²SCAN+rVV10": {"on_each_member's_sign": {"agree": 2, "disagree": 0}, "on_each_pair's_order": {"agree": 1, "disagree": 0}, "mean_difference": -0.04, "mean_absolute_difference_as_percent_of_the_mean_size": 14.0, "mean_absolute_difference_in_changes_between_members_as_percent_of_their_mean_size": 9.5}, "RPBE against r²SCAN+rVV10": {"on_each_member's_sign": {"agree": 2, "disagree": 0}, "on_each_pair's_order": {"agree": 1, "disagree": 0}, "mean_difference": -0.065, "mean_absolute_difference_as_percent_of_the_mean_size": 22.8, "mean_absolute_difference_in_changes_between_members_as_percent_of_their_mean_size": 14.3}}}, {"quantity": "the largest rise on the whole way from the reactants to the products, any desorption included, in eV", "methods_and_checks": [{"for": ["CH₃(g) + H* → CH₄(g)", "GeH₃(g) + H* → GeH₄(g)", "H(g) + H* → H₂(g)", "SiH₃(g) + H* → SiH₄(g)"], "about": "Plane-wave PAW DFT on slabs in the DFT code, with no zero-point terms. A learned potential proposed the structures, r²SCAN+rVV10 converged them, and any other method is a single point on those. This sort of step missed our check against measurements. Against 3 measured activation energies for an H atom to take hydrogen from silicon or diamond, with zero-point terms added and the lowest of our mechanisms for each, r²SCAN+rVV10 was off by 0.15 eV on average (131% of their mean size), and too low in each. Most of that error is diamond's, as silicon has almost no barrier. RPBE has no dispersion term, so can put a state that dispersion binds, as it does a large adsorbed molecule, far too high. The methods' agreement is therefore also counted without it. A value “on a cluster” is a hybrid's on the slab, corrected to the named method on a cluster that is cut from it, and so isn't independent of that hybrid's."}, {"for": ["Cl(g) + H* → HCl(g)"], "about": "Plane-wave PAW DFT on slabs in the DFT code, with no zero-point terms. A learned potential proposed the structures, r²SCAN+rVV10 converged them, and any other method is a single point on those. This sort of step missed our check against measurements. Against 3 measured activation energies for an H atom to take hydrogen from silicon or diamond, with zero-point terms added and the lowest of our mechanisms for each, r²SCAN+rVV10 was off by 0.15 eV on average (131% of their mean size), and too low in each. Most of that error is diamond's, as silicon has almost no barrier. RPBE has no dispersion term, so can put a state that dispersion binds, as it does a large adsorbed molecule, far too high. The methods' agreement is therefore also counted without it."}], "members": [{"member": "CH₃(g) + H* → CH₄(g)", "note": "No saddle was found. Its own record lists a doubt.", "r²SCAN+rVV10": 0.09, "CCSD(T) on a cluster": 0.11, "HSE06-D3(BJ)": 0.13, "rev-vdW-DF2": 0.09, "RPBE": 0.02, "ωB97M-V on a cluster": 0.11}, {"member": "Cl(g) + H* → HCl(g)", "note": "Its own record lists a doubt. It counts from the gas bound at another site. One of its states has partly filled levels, and so no true spin state.", "r²SCAN+rVV10": 0.39, "HSE06-D3(BJ)": 0.45, "rev-vdW-DF2": 0.34, "RPBE": 0.31}, {"member": "GeH₃(g) + H* → GeH₄(g)", "r²SCAN+rVV10": 0.18, "CCSD(T) on a cluster": 0.29, "HSE06-D3(BJ)": 0.23, "rev-vdW-DF2": 0.15, "RPBE": 0.24, "ωB97M-V on a cluster": 0.33}, {"member": "H(g) + H* → H₂(g)", "note": "No saddle was found.", "r²SCAN+rVV10": 0.0}, {"member": "SiH₃(g) + H* → SiH₄(g)", "note": "A path with no barrier was found. The rise from the adsorbed complex is unknown."}], "agreement": {"margin": 0.03, "all methods but CCSD(T) on a cluster and RPBE and ωB97M-V on a cluster": {"on_each_member's_sign": {"agree": 3, "disagree": 0}, "on_each_pair's_order": {"agree": 3, "disagree": 0}}, "all methods": {"on_each_member's_sign": {"agree": 2, "disagree": 0, "too_close_to_tell": 1}, "on_each_pair's_order": {"agree": 3, "disagree": 0}}, "HSE06-D3(BJ) against r²SCAN+rVV10": {"on_each_member's_sign": {"agree": 3, "disagree": 0}, "on_each_pair's_order": {"agree": 3, "disagree": 0}, "mean_difference": 0.05, "mean_absolute_difference_as_percent_of_the_mean_size": 22.7, "mean_absolute_difference_in_changes_between_members_as_percent_of_their_mean_size": 6.7}, "rev-vdW-DF2 against r²SCAN+rVV10": {"on_each_member's_sign": {"agree": 3, "disagree": 0}, "on_each_pair's_order": {"agree": 3, "disagree": 0}, "mean_difference": -0.0267, "mean_absolute_difference_as_percent_of_the_mean_size": 12.1, "mean_absolute_difference_in_changes_between_members_as_percent_of_their_mean_size": 16.7}, "RPBE against r²SCAN+rVV10": {"on_each_member's_sign": {"agree": 2, "disagree": 0, "too_close_to_tell": 1}, "on_each_pair's_order": {"agree": 3, "disagree": 0}, "mean_difference": -0.03, "mean_absolute_difference_as_percent_of_the_mean_size": 31.8, "mean_absolute_difference_in_changes_between_members_as_percent_of_their_mean_size": 46.7}, "CCSD(T) on a cluster against r²SCAN+rVV10": {"on_each_member's_sign": {"agree": 2, "disagree": 0}, "on_each_pair's_order": {"agree": 1, "disagree": 0}, "mean_difference": 0.065, "mean_absolute_difference_as_percent_of_the_mean_size": 48.1, "mean_absolute_difference_in_changes_between_members_as_percent_of_their_mean_size": 100.0}, "ωB97M-V on a cluster against r²SCAN+rVV10": {"on_each_member's_sign": {"agree": 2, "disagree": 0}, "on_each_pair's_order": {"agree": 1, "disagree": 0}, "mean_difference": 0.085, "mean_absolute_difference_as_percent_of_the_mean_size": 63.0, "mean_absolute_difference_in_changes_between_members_as_percent_of_their_mean_size": 144.4}}}, {"quantity": "the saddle's energy from the gas, in eV", "methods_and_checks": [{"for": ["CH₃(g) + H* → CH₄(g)", "GeH₃(g) + H* → GeH₄(g)", "H(g) + H* → H₂(g)", "SiH₃(g) + H* → SiH₄(g)"], "about": "Plane-wave PAW DFT on slabs in the DFT code, with no zero-point terms. A learned potential proposed the structures, r²SCAN+rVV10 converged them, and any other method is a single point on those. This sort of step missed our check against measurements. Against 3 measured activation energies for an H atom to take hydrogen from silicon or diamond, with zero-point terms added and the lowest of our mechanisms for each, r²SCAN+rVV10 was off by 0.15 eV on average (131% of their mean size), and too low in each. Most of that error is diamond's, as silicon has almost no barrier. RPBE has no dispersion term, so can put a state that dispersion binds, as it does a large adsorbed molecule, far too high. The methods' agreement is therefore also counted without it. A value “on a cluster” is a hybrid's on the slab, corrected to the named method on a cluster that is cut from it, and so isn't independent of that hybrid's."}, {"for": ["Cl(g) + H* → HCl(g)"], "about": "Plane-wave PAW DFT on slabs in the DFT code, with no zero-point terms. A learned potential proposed the structures, r²SCAN+rVV10 converged them, and any other method is a single point on those. This sort of step missed our check against measurements. Against 3 measured activation energies for an H atom to take hydrogen from silicon or diamond, with zero-point terms added and the lowest of our mechanisms for each, r²SCAN+rVV10 was off by 0.15 eV on average (131% of their mean size), and too low in each. Most of that error is diamond's, as silicon has almost no barrier. RPBE has no dispersion term, so can put a state that dispersion binds, as it does a large adsorbed molecule, far too high. The methods' agreement is therefore also counted without it."}], "members": [{"member": "CH₃(g) + H* → CH₄(g)", "note": "A path with no barrier was found."}, {"member": "Cl(g) + H* → HCl(g)", "note": "Its own record lists a doubt. One of its states has partly filled levels, and so no true spin state.", "r²SCAN+rVV10": -1.24, "HSE06-D3(BJ)": -0.95, "rev-vdW-DF2": -1.54, "RPBE": -1.12}, {"member": "GeH₃(g) + H* → GeH₄(g)", "r²SCAN+rVV10": 0.02, "CCSD(T) on a cluster": 0.07, "HSE06-D3(BJ)": -0.05, "rev-vdW-DF2": -0.01, "RPBE": 0.24, "ωB97M-V on a cluster": 0.09}, {"member": "H(g) + H* → H₂(g)", "note": "A path with no barrier was found."}, {"member": "SiH₃(g) + H* → SiH₄(g)", "note": "A path with no barrier was found."}], "agreement": {"margin": 0.03, "all methods but RPBE and CCSD(T) on a cluster and ωB97M-V on a cluster": {"on_each_member's_sign": {"agree": 1, "disagree": 0, "too_close_to_tell": 1}, "on_each_pair's_order": {"agree": 1, "disagree": 0}}, "all methods": {"on_each_member's_sign": {"agree": 1, "disagree": 1}, "on_each_pair's_order": {"agree": 1, "disagree": 0}}, "HSE06-D3(BJ) against r²SCAN+rVV10": {"on_each_member's_sign": {"agree": 1, "disagree": 0, "too_close_to_tell": 1}, "on_each_pair's_order": {"agree": 1, "disagree": 0}, "mean_difference": 0.11, "mean_absolute_difference_as_percent_of_the_mean_size": 28.6, "mean_absolute_difference_in_changes_between_members_as_percent_of_their_mean_size": 28.6}, "rev-vdW-DF2 against r²SCAN+rVV10": {"on_each_member's_sign": {"agree": 1, "disagree": 0, "too_close_to_tell": 1}, "on_each_pair's_order": {"agree": 1, "disagree": 0}, "mean_difference": -0.165, "mean_absolute_difference_as_percent_of_the_mean_size": 26.2, "mean_absolute_difference_in_changes_between_members_as_percent_of_their_mean_size": 21.4}, "RPBE against r²SCAN+rVV10": {"on_each_member's_sign": {"agree": 1, "disagree": 0, "too_close_to_tell": 1}, "on_each_pair's_order": {"agree": 1, "disagree": 0}, "mean_difference": 0.17, "mean_absolute_difference_as_percent_of_the_mean_size": 27.0, "mean_absolute_difference_in_changes_between_members_as_percent_of_their_mean_size": 7.9}}}, {"quantity": "the adsorption energy, in eV", "methods_and_checks": [{"for": ["CH₃(g) + H* → CH₄(g)", "GeH₃(g) + H* → GeH₄(g)", "SiH₃(g) + H* → SiH₄(g)"], "about": "Plane-wave PAW DFT on slabs in the DFT code, with no zero-point terms. A learned potential proposed the structures, r²SCAN+rVV10 converged them, and any other method is a single point on those. This sort of step missed our check against measurements. Against 3 measured activation energies for an H atom to take hydrogen from silicon or diamond, with zero-point terms added and the lowest of our mechanisms for each, r²SCAN+rVV10 was off by 0.15 eV on average (131% of their mean size), and too low in each. Most of that error is diamond's, as silicon has almost no barrier. RPBE has no dispersion term, so can put a state that dispersion binds, as it does a large adsorbed molecule, far too high. The methods' agreement is therefore also counted without it. A value “on a cluster” is a hybrid's on the slab, corrected to the named method on a cluster that is cut from it, and so isn't independent of that hybrid's."}, {"for": ["Cl(g) + H* → HCl(g)"], "about": "Plane-wave PAW DFT on slabs in the DFT code, with no zero-point terms. A learned potential proposed the structures, r²SCAN+rVV10 converged them, and any other method is a single point on those. This sort of step missed our check against measurements. Against 3 measured activation energies for an H atom to take hydrogen from silicon or diamond, with zero-point terms added and the lowest of our mechanisms for each, r²SCAN+rVV10 was off by 0.15 eV on average (131% of their mean size), and too low in each. Most of that error is diamond's, as silicon has almost no barrier. RPBE has no dispersion term, so can put a state that dispersion binds, as it does a large adsorbed molecule, far too high. The methods' agreement is therefore also counted without it."}], "members": [{"member": "CH₃(g) + H* → CH₄(g)", "note": "Its own record lists a doubt.", "r²SCAN+rVV10": -0.08, "CCSD(T) on a cluster": -0.06, "HSE06-D3(BJ)": -0.11, "rev-vdW-DF2": -0.12, "RPBE": 0.02, "ωB97M-V on a cluster": -0.07}, {"member": "Cl(g) + H* → HCl(g)", "note": "Its own record lists a doubt. One of its states has partly filled levels, and so no true spin state.", "r²SCAN+rVV10": -1.62, "HSE06-D3(BJ)": -1.39, "rev-vdW-DF2": -1.88, "RPBE": -1.43}, {"member": "GeH₃(g) + H* → GeH₄(g)", "r²SCAN+rVV10": -0.16, "CCSD(T) on a cluster": -0.22, "HSE06-D3(BJ)": -0.27, "rev-vdW-DF2": -0.16, "RPBE": 0.11, "ωB97M-V on a cluster": -0.23}, {"member": "SiH₃(g) + H* → SiH₄(g)", "note": "Its own record lists a doubt. In its adsorbed state a bond of the surface's own has already changed. One of its states has partly filled levels, and so no true spin state.", "r²SCAN+rVV10": -0.32, "HSE06-D3(BJ)": -0.35, "rev-vdW-DF2": -0.58, "RPBE": -0.07}], "agreement": {"margin": 0.03, "all methods but CCSD(T) on a cluster and RPBE and ωB97M-V on a cluster": {"on_each_member's_sign": {"agree": 4, "disagree": 0}, "on_each_pair's_order": {"agree": 6, "disagree": 0}}, "all methods": {"on_each_member's_sign": {"agree": 2, "disagree": 1, "too_close_to_tell": 1}, "on_each_pair's_order": {"agree": 5, "disagree": 1}}, "HSE06-D3(BJ) against r²SCAN+rVV10": {"on_each_member's_sign": {"agree": 4, "disagree": 0}, "on_each_pair's_order": {"agree": 6, "disagree": 0}, "mean_difference": 0.015, "mean_absolute_difference_as_percent_of_the_mean_size": 18.3, "mean_absolute_difference_in_changes_between_members_as_percent_of_their_mean_size": 21.3}, "rev-vdW-DF2 against r²SCAN+rVV10": {"on_each_member's_sign": {"agree": 4, "disagree": 0}, "on_each_pair's_order": {"agree": 6, "disagree": 0}, "mean_difference": -0.14, "mean_absolute_difference_as_percent_of_the_mean_size": 25.7, "mean_absolute_difference_in_changes_between_members_as_percent_of_their_mean_size": 20.9}, "RPBE against r²SCAN+rVV10": {"on_each_member's_sign": {"agree": 2, "disagree": 1, "too_close_to_tell": 1}, "on_each_pair's_order": {"agree": 5, "disagree": 1}, "mean_difference": 0.203, "mean_absolute_difference_as_percent_of_the_mean_size": 37.2, "mean_absolute_difference_in_changes_between_members_as_percent_of_their_mean_size": 11.9}, "CCSD(T) on a cluster against r²SCAN+rVV10": {"on_each_member's_sign": {"agree": 2, "disagree": 0}, "on_each_pair's_order": {"agree": 1, "disagree": 0}, "mean_difference": -0.02, "mean_absolute_difference_as_percent_of_the_mean_size": 33.3, "mean_absolute_difference_in_changes_between_members_as_percent_of_their_mean_size": 100.0}, "ωB97M-V on a cluster against r²SCAN+rVV10": {"on_each_member's_sign": {"agree": 2, "disagree": 0}, "on_each_pair's_order": {"agree": 1, "disagree": 0}, "mean_difference": -0.03, "mean_absolute_difference_as_percent_of_the_mean_size": 33.3, "mean_absolute_difference_in_changes_between_members_as_percent_of_their_mean_size": 100.0}}}, {"quantity": "the reaction energy, in eV", "methods_and_checks": [{"for": ["CH₃(g) + H* → CH₄(g)", "GeH₃(g) + H* → GeH₄(g)", "H(g) + H* → H₂(g)", "SiH₃(g) + H* → SiH₄(g)"], "about": "Plane-wave PAW DFT on slabs in the DFT code, with no zero-point terms. A learned potential proposed the structures, r²SCAN+rVV10 converged them, and any other method is a single point on those. This sort of step missed our check against measurements. Against 3 measured activation energies for an H atom to take hydrogen from silicon or diamond, with zero-point terms added and the lowest of our mechanisms for each, r²SCAN+rVV10 was off by 0.15 eV on average (131% of their mean size), and too low in each. Most of that error is diamond's, as silicon has almost no barrier. RPBE has no dispersion term, so can put a state that dispersion binds, as it does a large adsorbed molecule, far too high. The methods' agreement is therefore also counted without it. A value “on a cluster” is a hybrid's on the slab, corrected to the named method on a cluster that is cut from it, and so isn't independent of that hybrid's."}, {"for": ["Cl(g) + H* → HCl(g)"], "about": "Plane-wave PAW DFT on slabs in the DFT code, with no zero-point terms. A learned potential proposed the structures, r²SCAN+rVV10 converged them, and any other method is a single point on those. This sort of step missed our check against measurements. Against 3 measured activation energies for an H atom to take hydrogen from silicon or diamond, with zero-point terms added and the lowest of our mechanisms for each, r²SCAN+rVV10 was off by 0.15 eV on average (131% of their mean size), and too low in each. Most of that error is diamond's, as silicon has almost no barrier. RPBE has no dispersion term, so can put a state that dispersion binds, as it does a large adsorbed molecule, far too high. The methods' agreement is therefore also counted without it."}], "members": [{"member": "CH₃(g) + H* → CH₄(g)", "note": "Its own record lists a doubt.", "r²SCAN+rVV10": -1.51, "CCSD(T) on a cluster": -1.55, "HSE06-D3(BJ)": -1.61, "rev-vdW-DF2": -1.73, "RPBE": -1.7, "ωB97M-V on a cluster": -1.62}, {"member": "Cl(g) + H* → HCl(g)", "note": "Its own record lists a doubt. One of its states has partly filled levels, and so no true spin state.", "r²SCAN+rVV10": -1.4, "HSE06-D3(BJ)": -1.19, "rev-vdW-DF2": -1.85, "RPBE": -1.84}, {"member": "GeH₃(g) + H* → GeH₄(g)", "r²SCAN+rVV10": -0.58, "CCSD(T) on a cluster": -0.58, "HSE06-D3(BJ)": -0.58, "rev-vdW-DF2": -0.68, "RPBE": -0.66, "ωB97M-V on a cluster": -0.58}, {"member": "H(g) + H* → H₂(g)", "r²SCAN+rVV10": -1.5, "CCSD(T) on a cluster": -1.44, "HSE06-D3(BJ)": -1.39, "rev-vdW-DF2": -1.7, "RPBE": -1.63, "ωB97M-V on a cluster": -1.45}, {"member": "SiH₃(g) + H* → SiH₄(g)", "note": "Its own record lists a doubt. One of its states has partly filled levels, and so no true spin state.", "r²SCAN+rVV10": -0.83, "HSE06-D3(BJ)": -0.85, "rev-vdW-DF2": -0.95, "RPBE": -0.93, "ωB97M-V on a cluster": -0.94}], "agreement": {"margin": 0.03, "all methods but CCSD(T) on a cluster and RPBE and ωB97M-V on a cluster": {"on_each_member's_sign": {"agree": 5, "disagree": 0}, "on_each_pair's_order": {"agree": 7, "disagree": 2, "too_close_to_tell": 1}}, "all methods": {"on_each_member's_sign": {"agree": 5, "disagree": 0}, "on_each_pair's_order": {"agree": 7, "disagree": 2, "too_close_to_tell": 1}}, "HSE06-D3(BJ) against r²SCAN+rVV10": {"on_each_member's_sign": {"agree": 5, "disagree": 0}, "on_each_pair's_order": {"agree": 9, "disagree": 0, "too_close_to_tell": 1}, "mean_difference": 0.04, "mean_absolute_difference_as_percent_of_the_mean_size": 7.6, "mean_absolute_difference_in_changes_between_members_as_percent_of_their_mean_size": 29.6}, "rev-vdW-DF2 against r²SCAN+rVV10": {"on_each_member's_sign": {"agree": 5, "disagree": 0}, "on_each_pair's_order": {"agree": 7, "disagree": 2, "too_close_to_tell": 1}, "mean_difference": -0.218, "mean_absolute_difference_as_percent_of_the_mean_size": 18.7, "mean_absolute_difference_in_changes_between_members_as_percent_of_their_mean_size": 31.6}, "RPBE against r²SCAN+rVV10": {"on_each_member's_sign": {"agree": 5, "disagree": 0}, "on_each_pair's_order": {"agree": 7, "disagree": 2, "too_close_to_tell": 1}, "mean_difference": -0.188, "mean_absolute_difference_as_percent_of_the_mean_size": 16.2, "mean_absolute_difference_in_changes_between_members_as_percent_of_their_mean_size": 32.0}, "ωB97M-V on a cluster against r²SCAN+rVV10": {"on_each_member's_sign": {"agree": 4, "disagree": 0}, "on_each_pair's_order": {"agree": 5, "disagree": 0, "too_close_to_tell": 1}, "mean_difference": -0.0425, "mean_absolute_difference_as_percent_of_the_mean_size": 6.1, "mean_absolute_difference_in_changes_between_members_as_percent_of_their_mean_size": 17.1}, "CCSD(T) on a cluster against r²SCAN+rVV10": {"on_each_member's_sign": {"agree": 3, "disagree": 0}, "on_each_pair's_order": {"agree": 2, "disagree": 0, "too_close_to_tell": 1}, "mean_difference": 0.00667, "mean_absolute_difference_as_percent_of_the_mean_size": 2.8, "mean_absolute_difference_in_changes_between_members_as_percent_of_their_mean_size": 10.8}}}]}